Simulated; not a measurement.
{"reaction": "Sn(OMe)4 + HF → SnF(OMe)3 + MeOH", "what": "Exchange of OMe in tetramethoxotin with HF, in the gas", "ligands": {"OMe": "methoxo"}, "about": "Each species is calculated as one uncharged molecule in vacuum, in its lowest form found, whatever its form in a real solid, liquid or vapour. Molecules are chosen to fill series, and some have never been made.", "series": ["Exchange of OMe in M(OMe)4 with HF, in the gas", "Exchange of X in SnX4 with HF, in the gas", "Exchange of OMe in Sn(OMe)4 with a co-reactant, in the gas"], "method": {"program": "The DFT code, in Gaussian basis sets, with all electrons and scalar relativity (X2C).", "structures": "Shapes, conformers and spins were searched with the learned potential OrbMol-v2. The lowest few of each spin were then relaxed in PBE0-D3(BJ), which also gave the harmonic vibrations. That used x2c-TZVPPall on C and H, and the energies' basis on other atoms.", "energies": "Single points on those structures, each with a search for lower electronic states, in x2c-TZVPPall (quadruple zeta from K on) with added diffuse functions, and with no counterpoise correction. Open shells are unrestricted, and so is a singlet where that lowers it. Each species has the spin that is lowest in ωB97M-V, which is the main method. ωB97M(2) is a double hybrid.", "CCSD(T)": "On restricted Hartree–Fock orbitals, in x2c-TZVPPall, plus MP2's change on going to x2c-QZVPPall with added diffuse functions. Hf to Hg instead have cc-pwCVTZ-PP and cc-pwCVQZ-PP, with core potentials. The valence is correlated, with any shells just under it, and the rest is frozen. It isn't extrapolated to a complete basis.", "thermal_terms": "An ideal gas at 1 bar, of rigid rotors with PBE0-D3(BJ)'s unscaled harmonic vibrations. The entropy of modes under about 100 cm⁻¹ is damped by Grimme's formula. Only one conformer counts, so entropies and free energies of floppy molecules are rough. All the methods share these terms, and the spin–orbit shift.", "charges_and_bond_orders": "Intrinsic charges and spin populations come from the DFT code's own form of intrinsic atomic orbitals, and bond orders are Wiberg–Mayer indices in similar orbitals.", "spin_orbit_coupling": "Its shift is that of self-consistent two-component PBE0, in a triple-zeta basis with spin–orbit core potentials on heavy atoms. A light degenerate radical has its first-order lowering instead, and a free F, Cl or Br atom has its hydride's shift plus that lowering (an atom's from the DFT code's built-in PBE atom)."}, "check_against_measurements": "This reaction counts as unchecked, as the check had too few cases like it. On 30 measured exchange enthalpies (nearly all the mean, per ligand, of replacing all of a centre's halides, methyls or hydrides with HF or water), ωB97M-V is off by a mean of 5 kJ/mol (11%), and passes the marks that were set beforehand.", "check_of_the_search": "Of 139 random reactions that were searched again, with 2.5 times the effort and other random starts, 0 of 263 species and 2 of 32 saddles came out over 4 kJ/mol lower. The largest fall in a barrier was 41 kJ/mol (13%). The reaction enthalpies moved by a mean of 0.1 kJ/mol (0.04%). That leaves out 1 whose repeat hadn't ended.", "products_less_reactants": {"enthalpy_at_298_K_kJ_per_mol": {"ωB97M-V": -33.8, "PBE0-D3(BJ)": -32.6, "r²SCAN-D4": -36.5, "ωB97M(2)": -31.3, "CCSD(T)": -25.8}, "agreement": "The 5 values agree on its sign. They span 11 kJ/mol, or 32% of ωB97M-V's.", "its_parts_kJ_per_mol": {"ωB97M-V electronic energy": -37.2, "spin–orbit shift": 0.1, "PBE0-D3(BJ) zero-point energy": 6.8, "heating to 298 K": -3.6}, "PBE0-D3(BJ)_entropy_at_298_K_J_per_mol_K": 24, "ωB97M-V_Gibbs_energy_at_1_bar_kJ_per_mol": {"298 K": -41, "500 K": -48, "700 K": -54}, "D3(BJ)_dispersion's_part_of_PBE0's_value_kJ_per_mol": 5.7}, "barrier": {"path": "One step, in the reactant's spin, in which one molecule of the co-reactant binds to the centre, and passes a hydrogen to the leaving ligand's donor atom. No other mechanism was searched, and one may be faster. Any complex of the two reactants isn't calculated here. Where a Lewis acid meets a base such as NH3 or H2O, the barrier from their complex can be higher by 100 kJ/mol or more.", "search": "It's the lowest found in 40 tries with the learned potential OrbMol-v2, refined in PBE0-D3(BJ). Only the potential's own saddle, which lies close by, was followed downhill to both sides.", "check_against_measurements": "This kind of step is unchecked, as the check had no such case. A check on 9 measured activation energies (of β-hydride elimination from alkyls of B, Al and Ga, and of the decay of SiH4, Si2H6 and GeH4) missed its marks, as only 5 gave a saddle in PBE0. With ωB97M-V added for such saddles, 9 of the same cases give one, and ωB97M-V is off by a mean of 10 kJ/mol (6.3%), and most on Si2H6, whose saddle lies under its products. Its changes between like molecules are 83% off, and too few are clear for a verdict.", "notes": ["The saddle lies below the separate reactants, which first bind to each other.", "In enthalpy the saddle lies below the separate products, so parting those takes more than this barrier."], "from_the_separate_reactants_to_the_saddle_without_tunnelling": {"enthalpy_at_298_K_kJ_per_mol": {"ωB97M-V": -38.5, "PBE0-D3(BJ)": -39.3, "r²SCAN-D4": -52.1, "ωB97M(2)": -34.1, "CCSD(T)": -30.5}, "agreement": "The 5 values agree on its sign. They span 22 kJ/mol, or 56% of ωB97M-V's.", "its_parts_kJ_per_mol": {"ωB97M-V electronic energy": -36.0, "spin–orbit shift": 0.1, "PBE0-D3(BJ) zero-point energy": 4.0, "heating to 298 K": -6.6}, "PBE0-D3(BJ)_entropy_at_298_K_J_per_mol_K": -148, "ωB97M-V_Gibbs_energy_at_1_bar_kJ_per_mol": {"298 K": 6, "500 K": 35, "700 K": 64}, "D3(BJ)_dispersion's_part_of_PBE0's_value_kJ_per_mol": -6.9}, "saddle_in_PBE0-D3(BJ)": {"imaginary_wavenumber_cm⁻¹": 335, "breaking": [{"bond": "F–H", "length_Å": 1.115, "order": 0.41}, {"bond": "Sn–O", "length_Å": 2.048, "order": 0.51}], "forming": [{"bond": "O–H", "length_Å": 1.229, "order": 0.39}, {"bond": "Sn–F", "length_Å": 2.354, "order": 0.18}], "moving_hydrogen's_intrinsic_charge_e": 0.42, "centre's_intrinsic_charge_e": 1.86, "atoms_Å": "Sn 0.000 0.000 0.000; C -0.632 -0.867 2.763; O -1.112 -0.629 1.455; H -1.476 -1.236 3.350; H 0.157 -1.625 2.783; H -0.246 0.041 3.231; C -1.597 -1.103 -2.189; O -1.162 0.083 -1.558; H -0.760 -1.740 -2.494; H -2.265 -1.687 -1.546; H -2.154 -0.818 -3.085; C 2.387 -1.737 0.231; O 1.457 -1.120 -0.633; H 2.851 -1.024 0.917; H 3.167 -2.181 -0.391; H 1.925 -2.539 0.818; C 0.674 2.745 -1.181; O 0.328 2.022 -0.009; H 1.663 2.457 -1.548; H -0.066 2.551 -1.956; H 0.675 3.808 -0.939; F 1.501 0.933 1.555; H 1.125 1.739 0.882"}}, "rates": {"method": "Transition-state theory for this one path, with no tunnelling or recrossing, for a free precursor molecule in 100 Pa of the co-reactant. It's capped where the step or its reverse would outrun the collisions of hard spheres 5 Å across. Where the two bind by over about 90 kJ/mol, most of the precursor can be held as their complex, and reacts more slowly than this. It's the forward rate alone, in the high-pressure limit, so a small molecule at a reactor's pressure can be far slower, and a surface far faster. The rates aren't checked against measurements, and an error of 10 kJ/mol changes one 8-fold at 300 °C. The methods share their entropies, whose error can be tenfold too, and isn't in the spread.", "200 °C": {"log10_of_the_rate_per_s": {"ωB97M-V": 6.6, "PBE0-D3(BJ)": 6.6, "r²SCAN-D4": 6.9, "ωB97M(2)": 6.1, "CCSD(T)": 5.7}, "spread_across_methods_in_powers_of_ten": 1.3, "at the cap that the reactants' meeting sets": ["r²SCAN-D4"], "in_ωB97M-V": {"set_by": "the saddle", "ΔH_kJ_per_mol": -40, "log10_of_the_prefactor_of_exp(−ΔH/RT)_per_s": 2.1}}, "300 °C": {"log10_of_the_rate_per_s": {"ωB97M-V": 5.9, "PBE0-D3(BJ)": 6.0, "r²SCAN-D4": 6.9, "ωB97M(2)": 5.5, "CCSD(T)": 5.2}, "spread_across_methods_in_powers_of_ten": 1.7, "at the cap that the reactants' meeting sets": ["r²SCAN-D4"], "in_ωB97M-V": {"set_by": "the saddle", "ΔH_kJ_per_mol": -40, "log10_of_the_prefactor_of_exp(−ΔH/RT)_per_s": 2.2}}, "400 °C": {"log10_of_the_rate_per_s": {"ωB97M-V": 5.5, "PBE0-D3(BJ)": 5.5, "r²SCAN-D4": 6.5, "ωB97M(2)": 5.1, "CCSD(T)": 4.8}, "spread_across_methods_in_powers_of_ten": 1.7, "in_ωB97M-V": {"set_by": "the saddle", "ΔH_kJ_per_mol": -41, "log10_of_the_prefactor_of_exp(−ΔH/RT)_per_s": 2.3}}}, "species": [{"species": "Sn(OMe)4", "name": "tetramethoxotin", "formula": "C4H12O4Sn", "spin": "singlet", "starts_relaxed": {"by the learned potential": 32, "by DFT, until clearly higher": 3}, "in_PBE0-D3(BJ)": {"bonds_to_the_centre": [{"ligand": "OMe", "count": 4, "distances_Å": {"Sn–O": 1.945}, "bond_order": 0.73, "relaxed_force_constant_N_per_m": 335, "ligand's_intrinsic_charge_e": -0.47}], "angles_degrees": {"O–Sn–O": [106, 107, 116]}, "centre's_charge_e": {"intrinsic": 1.86, "Bader": 2.47}, "dipole_moment_D": 0.05, "highest_filled_level_eV": -7.98, "orbital_gap_eV": 6.52, "zero_point_energy_kJ_per_mol": 436.4, "entropy_at_298_K_J_per_mol_K": 518, "strongest_harmonic_infrared_bands_[cm⁻¹,km/mol]": [[582, 151], [1099, 891], [3011, 308], [3076, 120], [3103, 100]], "atoms_Å": "Sn 0.000 0.000 0.000; C -1.207 -0.111 2.669; O -0.446 -0.816 1.708; H -1.208 -0.703 3.587; H -0.783 0.872 2.894; H -2.246 0.023 2.348; C -1.824 -1.088 -2.020; O -1.445 0.068 -1.300; H -0.976 -1.560 -2.526; H -2.300 -1.834 -1.373; H -2.549 -0.782 -2.777; C 2.430 -1.641 0.018; O 1.400 -1.098 -0.785; H 3.112 -0.867 0.385; H 3.003 -2.332 -0.605; H 2.038 -2.195 0.876; C 0.549 2.802 -0.664; O 0.484 1.846 0.376; H 1.408 2.630 -1.322; H -0.359 2.816 -1.274; H 0.667 3.785 -0.201"}}, {"species": "HF", "name": "hydrogen fluoride", "formula": "HF", "smiles": "F", "spin": "singlet"}, {"species": "SnF(OMe)3", "name": "fluorotrimethoxotin", "formula": "C3H9FO3Sn", "spin": "singlet", "starts_relaxed": {"by the learned potential": 32, "by DFT, until clearly higher": 3}, "in_PBE0-D3(BJ)": {"bonds_to_the_centre": [{"ligand": "F", "count": 1, "distances_Å": {"Sn–F": 1.92}, "bond_order": 0.57, "relaxed_force_constant_N_per_m": 360, "ligand's_intrinsic_charge_e": -0.61}, {"ligand": "OMe", "count": 3, "distances_Å": {"Sn–O": 1.934}, "bond_order": 0.76, "relaxed_force_constant_N_per_m": 352, "ligand's_intrinsic_charge_e": -0.45}], "angles_degrees": {"F–Sn–O": [107, 108], "O–Sn–O": [111, 112]}, "centre's_charge_e": {"intrinsic": 1.94, "Bader": 2.52}, "dipole_moment_D": 0.21, "highest_filled_level_eV": -8.31, "orbital_gap_eV": 6.44, "zero_point_energy_kJ_per_mol": 332.9, "entropy_at_298_K_J_per_mol_K": 478, "strongest_harmonic_infrared_bands_[cm⁻¹,km/mol]": [[599, 141], [614, 86], [1091, 656], [3017, 200], [3084, 78]], "atoms_Å": "Sn 0.000 0.000 0.000; F 0.761 0.612 -1.653; C -2.503 -0.850 -1.235; O -1.921 -0.066 -0.208; H -2.288 -1.916 -1.106; H -2.166 -0.540 -2.229; H -3.583 -0.708 -1.179; C 2.110 -2.006 0.260; O 0.717 -1.761 0.348; H 2.258 -3.080 0.389; H 2.665 -1.485 1.046; H 2.520 -1.717 -0.712; C 0.143 2.625 1.266; O 0.493 1.256 1.384; H 0.544 3.137 2.142; H -0.941 2.770 1.249; H 0.576 3.084 0.372"}}, {"species": "MeOH", "name": "methanol", "formula": "CH4O", "smiles": "CO", "spin": "singlet"}], "run_times": ["search over shapes, conformers and spins, with the learned potential OrbMol-v2, 4 runs (2 to 21 atoms): 10 to 161 s each on 4 vCPUs (AMD EPYC).", "PBE0-D3(BJ) relaxations and vibrations, in the DFT code, 2 runs (17 to 21 atoms): 261 to 395 s each on 8 vCPUs (AMD EPYC).", "single points in four functionals, with PBE0's charges and bond orders, in the DFT code, 3 runs (17 to 23 atoms): 116 to 201 s each on 8 vCPUs (AMD EPYC).", "PBE0-D3(BJ) relaxations and vibrations, in the DFT code, 2 runs (2 to 6 atoms): 4 to 16 s each on 4 vCPUs (AMD EPYC).", "single points in four functionals, with PBE0's charges and bond orders, in the DFT code, 2 runs (2 to 6 atoms): 9 to 20 s each on 4 vCPUs (AMD EPYC).", "PBE0 single points without and with spin–orbit coupling, in the DFT code, 3 runs (17 to 23 atoms): 17 to 21 s each on 8 vCPUs (AMD EPYC).", "CCSD(T) in a triple-zeta basis, and MP2 in a quadruple-zeta one, in the DFT code (21 atoms): 685 s on 32 vCPUs (AMD EPYC).", "PBE0 single points without and with spin–orbit coupling, in the DFT code, 2 runs (2 to 6 atoms): 3 to 7 s each on 4 vCPUs (AMD EPYC).", "CCSD(T) in a triple-zeta basis, and MP2 in a quadruple-zeta one, in the DFT code, 2 runs (2 to 6 atoms): 3 to 5 s each on 4 vCPUs (AMD EPYC).", "CCSD(T) in a triple-zeta basis, and MP2 in a quadruple-zeta one, in the DFT code (17 atoms): 281 s on 16 vCPUs (AMD EPYC).", "search for the saddle point, with the learned potential OrbMol-v2 (23 atoms): 768 s on 4 vCPUs (AMD EPYC).", "PBE0-D3(BJ) saddle search and vibrations, in the DFT code (23 atoms): 225 s on 8 vCPUs (AMD EPYC).", "CCSD(T) in a triple-zeta basis, and MP2 in a quadruple-zeta one, in the DFT code (23 atoms): 27 s on one H200."]}